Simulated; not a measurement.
{"material": "amorphous Ge₀.₆Al₀.₄O₁.₁N₀.₄₇ on 4H-SiC", "family": "amorphous insulators on GaN and silicon carbide", "design": {"channel": "4H-SiC", "host": "Ge", "guest": "Al", "share": 0.4, "nitrogen": 0.3}, "what": "one periodic stack of amorphous Ge₀.₆Al₀.₄O₁.₁N₀.₄₇ and 4H-SiC(0001), with two interfaces", "formula": "Al18C120Ge27H24N24O57Si120", "method": "Quenched from the melt with the learned potential PET-MAD, and partly relaxed in r²SCAN with the channel's inner planes held. The barriers use this stack's line-up, HSE06 edges for the channel, and dielectric-dependent PBE0 edges for the vibrating glass. The channel is two mirrored halves, whose backs are capped with hydrogen and face each other across a gap.", "check_against_measurements": {"summary": "Barriers for holes were compared with 18 photoemission values from three groups, mostly of simple oxides on GaN. A change of insulator within one group's values was 0.63 eV off, against 1.03 eV for predicting no change, but among the metal oxides alone it was hardly better than predicting no change. Barriers for electrons failed the same check (1.6 eV off, no better than no change), and oxynitrides, the interface's own dipole and the other properties are unchecked.", "properties": {"barrier for holes": {"bar": "missed, with an error in a change of 0.63 eV, where 0.5 was allowed and predicting no change gives 1.03", "least_change_taken_as_resolved": "0.65 eV"}}, "failed": {"barrier for electrons": "an error in a change of 1.63 eV, against a bar of 0.50 and 1.60 for predicting no change"}}, "known_limit": "Against 12 measured cases on GaN and SiC, ten of this method's conduction edges were within about 0.8 eV, as often high as low. MgO's was about 3 eV too low, and that of an oxide of Al and Ti 1.5 eV too high. So a change in the barrier for electrons between insulators was no better than predicting none.", "caveats": ["By our own rule, a cell is partly crystallised if its cations' strongest Bragg peak is over half a perfect crystal's. Glassy ones have 0.15 to 0.4 of it, and some lie between.", "The hybrid's gaps of these glasses can miss those of real films by about 2 eV either way. Silica's is 9.9 eV against a measured 8.9 (Afanas'ev and Stesmans, 2000), and MgO's barriers on GaN are 2.3 eV for holes and 0.1 for electrons, against a measured 1.2 and 2.8 (Supardan and colleagues, 2019)."], "quench_ps": 13.8, "partly_crystallised": false, "strongest_bragg_peak_of_the_cations": 0.239, "barriers_ev": {"electrons": 0.197, "holes": 1.789}, "r2scan_gap_at_one_k_point_ev": 1.649, "largest_force_left_ev_angstrom": 0.046, "structure_from_learned_potential": {"lattice_angstrom": [[9.228, 5.328, 0.0], [-9.228, 5.328, 0.0], [0.0, 0.0, 46.405]], "sites_fractional": [["Si", 0.0007, 0.5045, 0.5882], ["Si", 0.1643, 0.8345, 0.591], ["Si", 0.0022, 0.9962, 0.593], ["Si", 0.165, 0.3382, 0.5925], ["Si", 0.3339, 0.6769, 0.5915], ["Si", 0.3348, 0.1748, 0.5917], ["Si", 0.4988, 0.5071, 0.5893], ["Si", 0.6645, 0.8348, 0.5908], ["Si", 0.5027, 0.006, 0.589], ["Si", 0.6716, 0.3395, 0.5887], ["Si", 0.8278, 0.6662, 0.5917], ["Si", 0.8351, 0.1695, 0.5897], ["C", 0.1682, 0.6713, 0.5768], ["C", 0.3328, 0.0049, 0.5782], ["C", 0.1658, 0.1692, 0.5789], ["C", 0.3309, 0.5058, 0.5777], ["C", 0.5008, 0.8382, 0.5767], ["C", 0.5013, 0.3387, 0.577], ["C", 0.6653, 0.6701, 0.5766], ["C", 0.8354, 0.0007, 0.5787], ["C", 0.6686, 0.1699, 0.5757], ["C", 0.8342, 0.5047, 0.5759], ["C", 0.9982, 0.832, 0.5774], ["C", 0.001, 0.3359, 0.5766], ["Si", 0.1671, 0.6675, 0.5362], ["Si", 0.3328, 0.0011, 0.5367], ["Si", 0.1663, 0.1668, 0.5373], ["Si", 0.3324, 0.5011, 0.5367], ["Si", 0.5001, 0.8338, 0.5361], ["Si", 0.5, 0.3341, 0.5363], ["Si", 0.6666, 0.6673, 0.5362], ["Si", 0.8341, 0.9998, 0.537], ["Si", 0.6671, 0.167, 0.5356], ["Si", 0.8333, 0.5011, 0.5358], ["Si", 0.9995, 0.833, 0.5367], ["Si", 0.0006, 0.3335, 0.5361], ["C", 0.1667, 0.5, 0.5228], ["C", 0.3333, 0.8333, 0.5228], ["C", 0.1667, 1.0, 0.5228], ["C", 0.3333, 0.3333, 0.5228], ["C", 0.5, 0.6667, 0.5228], ["C", 0.5, 0.1667, 0.5228], ["C", 0.6667, 0.5, 0.5228], ["C", 0.8333, 0.8333, 0.5228], ["C", 0.6667, 1.0, 0.5228], ["C", 0.8333, 0.3333, 0.5228], ["C", 0.0, 0.6667, 0.5228], ["C", 0.0, 0.1667, 0.5228], ["Si", 0.1667, 0.5, 0.482], ["Si", 0.3333, 0.8333, 0.482], ["Si", 0.1667, 1.0, 0.482], ["Si", 0.3333, 0.3333, 0.482], ["Si", 0.5, 0.6667, 0.482], ["Si", 0.5, 0.1667, 0.482], ["Si", 0.6667, 0.5, 0.482], ["Si", 0.8333, 0.8333, 0.482], ["Si", 0.6667, 1.0, 0.482], ["Si", 0.8333, 0.3333, 0.482], ["Si", 0.0, 0.6667, 0.482], ["Si", 0.0, 0.1667, 0.482], ["C", 0.1667, 0.6667, 0.4684], ["C", 0.3333, 0.0, 0.4684], ["C", 0.1667, 0.1667, 0.4684], ["C", 0.3333, 0.5, 0.4684], ["C", 0.5, 0.8333, 0.4684], ["C", 0.5, 0.3333, 0.4684], ["C", 0.6667, 0.6667, 0.4684], ["C", 0.8333, 0.0, 0.4684], ["C", 0.6667, 0.1667, 0.4684], ["C", 0.8333, 0.5, 0.4684], ["C", 0.0, 0.8333, 0.4684], ["C", 0.0, 0.3333, 0.4684], ["Si", 0.1667, 0.6667, 0.4278], ["Si", 0.3333, 0.0, 0.4278], ["Si", 0.1667, 0.1667, 0.4278], ["Si", 0.3333, 0.5, 0.4278], ["Si", 0.5, 0.8333, 0.4278], ["Si", 0.5, 0.3333, 0.4278], ["Si", 0.6667, 0.6667, 0.4278], ["Si", 0.8333, 0.0, 0.4278], ["Si", 0.6667, 0.1667, 0.4278], ["Si", 0.8333, 0.5, 0.4278], ["Si", 0.0, 0.8333, 0.4278], ["Si", 0.0, 0.3333, 0.4278], ["C", 1.0, 0.5, 0.4143], ["C", 0.1667, 0.8333, 0.4143], ["C", 0.0, 0.0, 0.4143], ["C", 0.1667, 0.3333, 0.4143], ["C", 0.3333, 0.6667, 0.4143], ["C", 0.3333, 0.1667, 0.4143], ["C", 0.5, 0.5, 0.4143], ["C", 0.6667, 0.8333, 0.4143], ["C", 0.5, 1.0, 0.4143], ["C", 0.6667, 0.3333, 0.4143], ["C", 0.8333, 0.6667, 0.4143], ["C", 0.8333, 0.1667, 0.4143], ["Si", 1.0, 0.5, 0.3735], ["Si", 0.1667, 0.8333, 0.3735], ["Si", 0.0, 0.0, 0.3735], ["Si", 0.1667, 0.3333, 0.3735], ["Si", 0.3333, 0.6667, 0.3735], ["Si", 0.3333, 0.1667, 0.3735], ["Si", 0.5, 0.5, 0.3735], ["Si", 0.6667, 0.8333, 0.3735], ["Si", 0.5, 1.0, 0.3735], ["Si", 0.6667, 0.3333, 0.3735], ["Si", 0.8333, 0.6667, 0.3735], ["Si", 0.8333, 0.1667, 0.3735], ["C", 0.1667, 0.6667, 0.3599], ["C", 0.3333, 0.0, 0.3599], ["C", 0.1667, 0.1667, 0.3599], ["C", 0.3333, 0.5, 0.3599], ["C", 0.5, 0.8333, 0.3599], ["C", 0.5, 0.3333, 0.3599], ["C", 0.6667, 0.6667, 0.3599], ["C", 0.8333, 0.0, 0.3599], ["C", 0.6667, 0.1667, 0.3599], ["C", 0.8333, 0.5, 0.3599], ["C", 0.0, 0.8333, 0.3599], ["C", 0.0, 0.3333, 0.3599], ["H", 0.1667, 0.6667, 0.3369], ["H", 0.3333, 0.0, 0.3369], ["H", 0.1667, 0.1667, 0.3369], ["H", 0.3333, 0.5, 0.3369], ["H", 0.5, 0.8333, 0.3369], ["H", 0.5, 0.3333, 0.3369], ["H", 0.6667, 0.6667, 0.3369], ["H", 0.8333, 0.0, 0.3369], ["H", 0.6667, 0.1667, 0.3369], ["H", 0.8333, 0.5, 0.3369], ["H", 0.0, 0.8333, 0.3369], ["H", 0.0, 0.3333, 0.3369], ["Si", 0.0013, 0.5024, 0.0001], ["Si", 0.1668, 0.8352, 0.9998], ["Si", 0.0014, 0.0046, 0.9997], ["Si", 0.1709, 0.341, 0.9987], ["Si", 0.3374, 0.6765, 0.9958], ["Si", 0.3329, 0.1683, 0.0005], ["Si", 0.5046, 0.501, 0.0008], ["Si", 0.6644, 0.8295, 0.9995], ["Si", 0.4994, 0.0022, 0.001], ["Si", 0.6683, 0.3347, 0.0005], ["Si", 0.8359, 0.6709, 0.0006], ["Si", 0.8336, 0.1643, 0.0008], ["C", 0.1697, 0.6683, 0.0124], ["C", 0.3324, 0.0013, 0.0138], ["C", 0.1673, 0.1722, 0.0133], ["C", 0.338, 0.5076, 0.0116], ["C", 0.5005, 0.8349, 0.0129], ["C", 0.5016, 0.334, 0.0141], ["C", 0.6686, 0.6671, 0.0142], ["C", 0.832, 0.9987, 0.0134], ["C", 0.6695, 0.1691, 0.014], ["C", 0.8348, 0.5029, 0.0138], ["C", 0.0011, 0.8371, 0.0138], ["C", 0.0007, 0.3341, 0.0128], ["Si", 0.168, 0.6671, 0.0536], ["Si", 0.3328, 0.0, 0.0543], ["Si", 0.1666, 0.1678, 0.054], ["Si", 0.3341, 0.502, 0.0534], ["Si", 0.4994, 0.8327, 0.0537], ["Si", 0.5004, 0.3334, 0.0545], ["Si", 0.6671, 0.6668, 0.0545], ["Si", 0.8329, 0.9995, 0.0542], ["Si", 0.6673, 0.1671, 0.0545], ["Si", 0.8335, 0.5007, 0.0544], ["Si", 0.0001, 0.8341, 0.0542], ["Si", 0.0002, 0.3333, 0.054], ["C", 0.1667, 0.5, 0.0677], ["C", 0.3333, 0.8333, 0.0677], ["C", 0.1667, 1.0, 0.0677], ["C", 0.3333, 0.3333, 0.0677], ["C", 0.5, 0.6667, 0.0677], ["C", 0.5, 0.1667, 0.0677], ["C", 0.6667, 0.5, 0.0677], ["C", 0.8333, 0.8333, 0.0677], ["C", 0.6667, 1.0, 0.0677], ["C", 0.8333, 0.3333, 0.0677], ["C", 0.0, 0.6667, 0.0677], ["C", 0.0, 0.1667, 0.0677], ["Si", 0.1667, 0.5, 0.1085], ["Si", 0.3333, 0.8333, 0.1085], ["Si", 0.1667, 1.0, 0.1085], ["Si", 0.3333, 0.3333, 0.1085], ["Si", 0.5, 0.6667, 0.1085], ["Si", 0.5, 0.1667, 0.1085], ["Si", 0.6667, 0.5, 0.1085], ["Si", 0.8333, 0.8333, 0.1085], ["Si", 0.6667, 1.0, 0.1085], ["Si", 0.8333, 0.3333, 0.1085], ["Si", 0.0, 0.6667, 0.1085], ["Si", 0.0, 0.1667, 0.1085], ["C", 0.1667, 0.6667, 0.1221], ["C", 0.3333, 0.0, 0.1221], ["C", 0.1667, 0.1667, 0.1221], ["C", 0.3333, 0.5, 0.1221], ["C", 0.5, 0.8333, 0.1221], ["C", 0.5, 0.3333, 0.1221], ["C", 0.6667, 0.6667, 0.1221], ["C", 0.8333, 0.0, 0.1221], ["C", 0.6667, 0.1667, 0.1221], ["C", 0.8333, 0.5, 0.1221], ["C", 0.0, 0.8333, 0.1221], ["C", 0.0, 0.3333, 0.1221], ["Si", 0.1667, 0.6667, 0.1628], ["Si", 0.3333, 0.0, 0.1628], ["Si", 0.1667, 0.1667, 0.1628], ["Si", 0.3333, 0.5, 0.1628], ["Si", 0.5, 0.8333, 0.1628], ["Si", 0.5, 0.3333, 0.1628], ["Si", 0.6667, 0.6667, 0.1628], ["Si", 0.8333, 0.0, 0.1628], ["Si", 0.6667, 0.1667, 0.1628], ["Si", 0.8333, 0.5, 0.1628], ["Si", 0.0, 0.8333, 0.1628], ["Si", 0.0, 0.3333, 0.1628], ["C", 1.0, 0.5, 0.1762], ["C", 0.1667, 0.8333, 0.1762], ["C", 0.0, 0.0, 0.1762], ["C", 0.1667, 0.3333, 0.1762], ["C", 0.3333, 0.6667, 0.1762], ["C", 0.3333, 0.1667, 0.1762], ["C", 0.5, 0.5, 0.1762], ["C", 0.6667, 0.8333, 0.1762], ["C", 0.5, 1.0, 0.1762], ["C", 0.6667, 0.3333, 0.1762], ["C", 0.8333, 0.6667, 0.1762], ["C", 0.8333, 0.1667, 0.1762], ["Si", 1.0, 0.5, 0.217], ["Si", 0.1667, 0.8333, 0.217], ["Si", 0.0, 0.0, 0.217], ["Si", 0.1667, 0.3333, 0.217], ["Si", 0.3333, 0.6667, 0.217], ["Si", 0.3333, 0.1667, 0.217], ["Si", 0.5, 0.5, 0.217], ["Si", 0.6667, 0.8333, 0.217], ["Si", 0.5, 1.0, 0.217], ["Si", 0.6667, 0.3333, 0.217], ["Si", 0.8333, 0.6667, 0.217], ["Si", 0.8333, 0.1667, 0.217], ["C", 0.1667, 0.6667, 0.2306], ["C", 0.3333, 0.0, 0.2306], ["C", 0.1667, 0.1667, 0.2306], ["C", 0.3333, 0.5, 0.2306], ["C", 0.5, 0.8333, 0.2306], ["C", 0.5, 0.3333, 0.2306], ["C", 0.6667, 0.6667, 0.2306], ["C", 0.8333, 0.0, 0.2306], ["C", 0.6667, 0.1667, 0.2306], ["C", 0.8333, 0.5, 0.2306], ["C", 0.0, 0.8333, 0.2306], ["C", 0.0, 0.3333, 0.2306], ["H", 0.1667, 0.6667, 0.2537], ["H", 0.3333, 0.0, 0.2537], ["H", 0.1667, 0.1667, 0.2537], ["H", 0.3333, 0.5, 0.2537], ["H", 0.5, 0.8333, 0.2537], ["H", 0.5, 0.3333, 0.2537], ["H", 0.6667, 0.6667, 0.2537], ["H", 0.8333, 0.0, 0.2537], ["H", 0.6667, 0.1667, 0.2537], ["H", 0.8333, 0.5, 0.2537], ["H", 0.0, 0.8333, 0.2537], ["H", 0.0, 0.3333, 0.2537], ["O", 0.3233, 0.9067, 0.9146], ["Ge", 0.8627, 0.3513, 0.7962], ["O", 0.4161, 0.142, 0.7751], ["N", 0.1927, 0.5612, 0.9085], ["N", 0.4876, 0.7866, 0.8973], ["Ge", 0.8355, 0.4997, 0.95], ["N", 0.7707, 0.091, 0.8677], ["Al", 0.4381, 0.3258, 0.9439], ["N", 0.0303, 0.5687, 0.7322], ["O", 0.1538, 0.8327, 0.9652], ["Al", 0.211, 0.7316, 0.6532], ["O", 0.8622, 0.4945, 0.9131], ["O", 0.9889, 0.5003, 0.9648], ["N", 0.5083, 0.3169, 0.7266], ["Al", 0.2788, 0.9403, 0.7946], ["Al", 0.2042, 0.6743, 0.8105], ["Ge", 0.8075, 0.5741, 0.8866], ["N", 0.9977, 0.9983, 0.963], ["O", 0.9836, 0.2959, 0.7839], ["Al", 0.353, 0.2627, 0.7936], ["O", 0.3487, 0.3942, 0.9192], ["N", 0.4896, 0.0933, 0.8615], ["Ge", 0.6149, 0.3765, 0.6937], ["Ge", 0.5653, 0.8675, 0.8043], ["O", 0.21, 0.8391, 0.7623], ["N", 0.1813, 0.3474, 0.6293], ["Al", 0.2621, 0.3673, 0.8493], ["Ge", 0.8422, 0.5203, 0.7429], ["Ge", 0.2065, 0.6874, 0.7483], ["O", 0.2675, 0.0837, 0.816], ["Ge", 0.3594, 0.6212, 0.6975], ["O", 0.1736, 0.3585, 0.9639], ["Ge", 0.9909, 0.5392, 0.6929], ["O", 0.9968, 0.5466, 0.8028], ["Al", 0.9475, 0.649, 0.8262], ["O", 0.2477, 0.34, 0.8121], ["O", 0.0155, 0.0476, 0.8677], ["N", 0.6808, 0.3323, 0.6259], ["O", 0.5022, 0.6938, 0.671], ["O", 0.4931, 0.5195, 0.625], ["O", 0.2644, 0.3068, 0.7609], ["N", 0.7768, 0.3293, 0.8298], ["O", 0.7575, 0.6172, 0.8159], ["O", 0.8404, 0.1833, 0.6251], ["O", 0.3413, 0.719, 0.6267], ["O", 0.6447, 0.4419, 0.8688], ["Ge", 0.461, 0.0766, 0.901], ["Ge", 0.3924, 0.1708, 0.8449], ["Al", 0.6612, 0.1564, 0.951], ["O", 0.2722, 0.3641, 0.6799], ["Ge", 0.5319, 0.0292, 0.6943], ["N", 0.017, 0.2303, 0.915], ["Ge", 0.1778, 0.3959, 0.9263], ["N", 0.3584, 0.1972, 0.6297], ["Al", 0.1688, 0.3835, 0.7822], ["O", 0.8165, 0.6612, 0.7575], ["O", 0.2319, 0.579, 0.7785], ["O", 0.5242, 0.4799, 0.7761], ["O", 0.6426, 0.8244, 0.6262], ["O", 0.3422, 0.6934, 0.9601], ["O", 0.4332, 0.5534, 0.7228], ["O", 0.4918, 0.3283, 0.8216], ["Al", 0.513, 0.8429, 0.6487], ["Ge", 0.6857, 0.1489, 0.8424], ["O", 0.5548, 0.4622, 0.6695], ["N", 0.8051, 0.6613, 0.6281], ["Ge", 0.5661, 0.2171, 0.7513], ["O", 0.6255, 0.0901, 0.9155], ["N", 0.4482, 0.5235, 0.8587], ["O", 0.5094, 0.0162, 0.9666], ["O", 0.9957, 0.4997, 0.6235], ["Al", 0.0175, 0.8474, 0.9482], ["O", 0.6487, 0.0562, 0.8077], ["Ge", 0.4313, 0.4176, 0.7421], ["O", 0.2501, 0.6327, 0.8469], ["Ge", 0.8459, 0.3424, 0.6401], ["O", 0.8183, 0.1454, 0.9638], ["N", 0.6768, 0.3319, 0.9625], ["O", 0.3372, 0.1827, 0.966], ["Ge", 0.9204, 0.8966, 0.8892], ["N", 0.6352, 0.7925, 0.7791], ["O", 0.4757, 0.2458, 0.9128], ["Al", 0.6449, 0.6514, 0.6523], ["O", 0.0067, 0.9738, 0.6281], ["N", 0.9262, 0.3579, 0.6747], ["O", 0.6633, 0.9855, 0.6756], ["O", 0.1301, 0.795, 0.8185], ["O", 0.0139, 0.8366, 0.9111], ["N", 0.837, 0.6692, 0.9616], ["Ge", 0.6874, 0.6617, 0.7813], ["N", 0.75, 0.3495, 0.7639], ["Al", 0.4821, 0.4199, 0.8906], ["Ge", 0.8397, 0.9925, 0.673], ["O", 0.5571, 0.0654, 0.731], ["O", 0.568, 0.8107, 0.8401], ["O", 0.6536, 0.8005, 0.965], ["O", 0.3499, 0.7418, 0.7236], ["Ge", 0.438, 0.6882, 0.8634], ["O", 0.5232, 0.4982, 0.9648], ["O", 0.6417, 0.5638, 0.9133], ["O", 0.322, 0.2541, 0.8678], ["Ge", 0.923, 0.0762, 0.9389], ["N", 0.1881, 0.5649, 0.6776], ["O", 0.0965, 0.3571, 0.8621], ["O", 0.3922, 0.8796, 0.6726], ["O", 0.9972, 0.15, 0.6777], ["N", 0.8181, 0.817, 0.673], ["N", 0.7988, 0.4975, 0.7039], ["Ge", 0.1028, 0.3536, 0.6655], ["O", 0.5104, 0.0162, 0.6252], ["O", 0.3792, 0.8415, 0.8032], ["N", 0.8005, 0.9246, 0.9146], ["O", 0.155, 0.8228, 0.6264], ["O", 0.8272, 0.7322, 0.8687], ["N", 0.5554, 0.1923, 0.6778], ["Al", 0.0998, 0.5296, 0.8723], ["Ge", 0.3505, 0.3579, 0.646], ["Al", 0.9634, 0.1785, 0.8761], ["O", 0.0484, 0.715, 0.6717], ["Al", 0.6663, 0.6661, 0.9453], ["O", 0.9652, 0.5868, 0.8628], ["Ge", 0.5149, 0.1809, 0.6404], ["Al", 0.5995, 0.5027, 0.8373], ["Ge", 0.3356, 0.7432, 0.9225], ["Ge", 0.9536, 0.8008, 0.6486], ["Al", 0.6668, 0.9614, 0.8958]]}, "structure_after_r2scan": {"lattice_angstrom": [[9.228, 5.328, 0.0], [-9.228, 5.328, 0.0], [0.0, 0.0, 46.405]], "sites_fractional": [["Si", 0.0001, 0.5016, 0.5883], ["Si", 0.1636, 0.8316, 0.5912], ["Si", 0.0016, 0.9935, 0.593], ["Si", 0.165, 0.3348, 0.5925], ["Si", 0.3333, 0.6736, 0.5913], ["Si", 0.3342, 0.1719, 0.5918], ["Si", 0.4989, 0.5045, 0.5891], ["Si", 0.664, 0.8317, 0.5908], ["Si", 0.502, 0.0026, 0.589], ["Si", 0.671, 0.3366, 0.5886], ["Si", 0.8274, 0.6632, 0.5915], ["Si", 0.8346, 0.1665, 0.5895], ["C", 0.1675, 0.6687, 0.5769], ["C", 0.3323, 0.002, 0.5784], ["C", 0.1653, 0.1665, 0.5788], ["C", 0.3308, 0.5032, 0.5777], ["C", 0.5004, 0.8355, 0.5768], ["C", 0.5009, 0.3363, 0.577], ["C", 0.6651, 0.6678, 0.5765], ["C", 0.8348, 0.998, 0.5788], ["C", 0.6678, 0.1671, 0.5757], ["C", 0.834, 0.5022, 0.5759], ["C", 0.9981, 0.8299, 0.5774], ["C", 0.0009, 0.3337, 0.5766], ["Si", 0.1669, 0.667, 0.5362], ["Si", 0.3326, 0.0005, 0.5367], ["Si", 0.1662, 0.1663, 0.5372], ["Si", 0.3323, 0.5007, 0.5367], ["Si", 0.5001, 0.8334, 0.5362], ["Si", 0.5001, 0.3338, 0.5362], ["Si", 0.6666, 0.6669, 0.5362], ["Si", 0.8339, 0.9993, 0.537], ["Si", 0.667, 0.1665, 0.5357], ["Si", 0.8333, 0.5007, 0.5358], ["Si", 0.9995, 0.8324, 0.5368], ["Si", 0.0007, 0.3332, 0.5362], ["C", 0.1667, 0.5, 0.5228], ["C", 0.3333, 0.8333, 0.5228], ["C", 0.1667, 1.0, 0.5228], ["C", 0.3333, 0.3333, 0.5228], ["C", 0.5, 0.6667, 0.5228], ["C", 0.5, 0.1667, 0.5228], ["C", 0.6667, 0.5, 0.5228], ["C", 0.8333, 0.8333, 0.5228], ["C", 0.6667, 1.0, 0.5228], ["C", 0.8333, 0.3333, 0.5228], ["C", 0.0, 0.6667, 0.5228], ["C", 0.0, 0.1667, 0.5228], ["Si", 0.1667, 0.5, 0.482], ["Si", 0.3333, 0.8333, 0.482], ["Si", 0.1667, 1.0, 0.482], ["Si", 0.3333, 0.3333, 0.482], ["Si", 0.5, 0.6667, 0.482], ["Si", 0.5, 0.1667, 0.482], ["Si", 0.6667, 0.5, 0.482], ["Si", 0.8333, 0.8333, 0.482], ["Si", 0.6667, 1.0, 0.482], ["Si", 0.8333, 0.3333, 0.482], ["Si", 0.0, 0.6667, 0.482], ["Si", 0.0, 0.1667, 0.482], ["C", 0.1667, 0.6667, 0.4684], ["C", 0.3333, 0.0, 0.4684], ["C", 0.1667, 0.1667, 0.4684], ["C", 0.3333, 0.5, 0.4684], ["C", 0.5, 0.8333, 0.4684], ["C", 0.5, 0.3333, 0.4684], ["C", 0.6667, 0.6667, 0.4684], ["C", 0.8333, 0.0, 0.4684], ["C", 0.6667, 0.1667, 0.4684], ["C", 0.8333, 0.5, 0.4684], ["C", 0.0, 0.8333, 0.4684], ["C", 0.0, 0.3333, 0.4684], ["Si", 0.1667, 0.6667, 0.4278], ["Si", 0.3333, 0.0, 0.4278], ["Si", 0.1667, 0.1667, 0.4278], ["Si", 0.3333, 0.5, 0.4278], ["Si", 0.5, 0.8333, 0.4278], ["Si", 0.5, 0.3333, 0.4278], ["Si", 0.6667, 0.6667, 0.4278], ["Si", 0.8333, 0.0, 0.4278], ["Si", 0.6667, 0.1667, 0.4278], ["Si", 0.8333, 0.5, 0.4278], ["Si", 0.0, 0.8333, 0.4278], ["Si", 0.0, 0.3333, 0.4278], ["C", 1.0, 0.5, 0.4143], ["C", 0.1667, 0.8333, 0.4143], ["C", 0.0, 0.0, 0.4143], ["C", 0.1667, 0.3333, 0.4143], ["C", 0.3333, 0.6667, 0.4143], ["C", 0.3333, 0.1667, 0.4143], ["C", 0.5, 0.5, 0.4143], ["C", 0.6667, 0.8333, 0.4143], ["C", 0.5, 1.0, 0.4143], ["C", 0.6667, 0.3333, 0.4143], ["C", 0.8333, 0.6667, 0.4143], ["C", 0.8333, 0.1667, 0.4143], ["Si", 1.0, 0.5, 0.3735], ["Si", 0.1667, 0.8333, 0.3735], ["Si", 0.0, 0.0, 0.3735], ["Si", 0.1667, 0.3333, 0.3735], ["Si", 0.3333, 0.6667, 0.3735], ["Si", 0.3333, 0.1667, 0.3735], ["Si", 0.5, 0.5, 0.3735], ["Si", 0.6667, 0.8333, 0.3735], ["Si", 0.5, 1.0, 0.3735], ["Si", 0.6667, 0.3333, 0.3735], ["Si", 0.8333, 0.6667, 0.3735], ["Si", 0.8333, 0.1667, 0.3735], ["C", 0.1667, 0.6667, 0.3599], ["C", 0.3333, 0.0, 0.3599], ["C", 0.1667, 0.1667, 0.3599], ["C", 0.3333, 0.5, 0.3599], ["C", 0.5, 0.8333, 0.3599], ["C", 0.5, 0.3333, 0.3599], ["C", 0.6667, 0.6667, 0.3599], ["C", 0.8333, 0.0, 0.3599], ["C", 0.6667, 0.1667, 0.3599], ["C", 0.8333, 0.5, 0.3599], ["C", 0.0, 0.8333, 0.3599], ["C", 0.0, 0.3333, 0.3599], ["H", 0.1667, 0.6667, 0.3369], ["H", 0.3333, 0.0, 0.3369], ["H", 0.1667, 0.1667, 0.3369], ["H", 0.3333, 0.5, 0.3369], ["H", 0.5, 0.8333, 0.3369], ["H", 0.5, 0.3333, 0.3369], ["H", 0.6667, 0.6667, 0.3369], ["H", 0.8333, 0.0, 0.3369], ["H", 0.6667, 0.1667, 0.3369], ["H", 0.8333, 0.5, 0.3369], ["H", 0.0, 0.8333, 0.3369], ["H", 0.0, 0.3333, 0.3369], ["Si", 0.9989, 0.4981, 0.0004], ["Si", 0.1657, 0.8321, 0.0002], ["Si", 0.9998, 0.0003, 0.0001], ["Si", 0.1683, 0.336, 0.9989], ["Si", 0.3344, 0.6711, 0.9962], ["Si", 0.3312, 0.1657, 0.0005], ["Si", 0.5025, 0.4985, 0.0007], ["Si", 0.6619, 0.8258, 0.9994], ["Si", 0.4964, 0.9983, 0.001], ["Si", 0.6639, 0.3302, 0.0008], ["Si", 0.8336, 0.6675, 0.0007], ["Si", 0.8321, 0.1607, 0.0008], ["C", 0.1674, 0.6646, 0.0125], ["C", 0.3309, 0.9987, 0.014], ["C", 0.1655, 0.1684, 0.0134], ["C", 0.3355, 0.5034, 0.0115], ["C", 0.4983, 0.8316, 0.0128], ["C", 0.4994, 0.3316, 0.0143], ["C", 0.6669, 0.6644, 0.0143], ["C", 0.8302, 0.9955, 0.0133], ["C", 0.6676, 0.1658, 0.0138], ["C", 0.832, 0.499, 0.0136], ["C", 0.9995, 0.8333, 0.014], ["C", 0.9989, 0.3307, 0.0128], ["Si", 0.1676, 0.6664, 0.0536], ["Si", 0.3325, 0.9996, 0.0543], ["Si", 0.1664, 0.1671, 0.054], ["Si", 0.3338, 0.5012, 0.0533], ["Si", 0.4991, 0.8322, 0.0537], ["Si", 0.5, 0.3331, 0.0545], ["Si", 0.6669, 0.6663, 0.0545], ["Si", 0.8325, 0.9989, 0.0541], ["Si", 0.6671, 0.1667, 0.0545], ["Si", 0.8328, 0.5, 0.0543], ["Si", 0.9997, 0.8334, 0.0543], ["Si", 0.9998, 0.3325, 0.054], ["C", 0.1667, 0.5, 0.0677], ["C", 0.3333, 0.8333, 0.0677], ["C", 0.1667, 1.0, 0.0677], ["C", 0.3333, 0.3333, 0.0677], ["C", 0.5, 0.6667, 0.0677], ["C", 0.5, 0.1667, 0.0677], ["C", 0.6667, 0.5, 0.0677], ["C", 0.8333, 0.8333, 0.0677], ["C", 0.6667, 1.0, 0.0677], ["C", 0.8333, 0.3333, 0.0677], ["C", 0.0, 0.6667, 0.0677], ["C", 0.0, 0.1667, 0.0677], ["Si", 0.1667, 0.5, 0.1085], ["Si", 0.3333, 0.8333, 0.1085], ["Si", 0.1667, 1.0, 0.1085], ["Si", 0.3333, 0.3333, 0.1085], ["Si", 0.5, 0.6667, 0.1085], ["Si", 0.5, 0.1667, 0.1085], ["Si", 0.6667, 0.5, 0.1085], ["Si", 0.8333, 0.8333, 0.1085], ["Si", 0.6667, 1.0, 0.1085], ["Si", 0.8333, 0.3333, 0.1085], ["Si", 0.0, 0.6667, 0.1085], ["Si", 0.0, 0.1667, 0.1085], ["C", 0.1667, 0.6667, 0.1221], ["C", 0.3333, 0.0, 0.1221], ["C", 0.1667, 0.1667, 0.1221], ["C", 0.3333, 0.5, 0.1221], ["C", 0.5, 0.8333, 0.1221], ["C", 0.5, 0.3333, 0.1221], ["C", 0.6667, 0.6667, 0.1221], ["C", 0.8333, 0.0, 0.1221], ["C", 0.6667, 0.1667, 0.1221], ["C", 0.8333, 0.5, 0.1221], ["C", 0.0, 0.8333, 0.1221], ["C", 0.0, 0.3333, 0.1221], ["Si", 0.1667, 0.6667, 0.1628], ["Si", 0.3333, 0.0, 0.1628], ["Si", 0.1667, 0.1667, 0.1628], ["Si", 0.3333, 0.5, 0.1628], ["Si", 0.5, 0.8333, 0.1628], ["Si", 0.5, 0.3333, 0.1628], ["Si", 0.6667, 0.6667, 0.1628], ["Si", 0.8333, 0.0, 0.1628], ["Si", 0.6667, 0.1667, 0.1628], ["Si", 0.8333, 0.5, 0.1628], ["Si", 0.0, 0.8333, 0.1628], ["Si", 0.0, 0.3333, 0.1628], ["C", 1.0, 0.5, 0.1762], ["C", 0.1667, 0.8333, 0.1762], ["C", 0.0, 0.0, 0.1762], ["C", 0.1667, 0.3333, 0.1762], ["C", 0.3333, 0.6667, 0.1762], ["C", 0.3333, 0.1667, 0.1762], ["C", 0.5, 0.5, 0.1762], ["C", 0.6667, 0.8333, 0.1762], ["C", 0.5, 1.0, 0.1762], ["C", 0.6667, 0.3333, 0.1762], ["C", 0.8333, 0.6667, 0.1762], ["C", 0.8333, 0.1667, 0.1762], ["Si", 1.0, 0.5, 0.217], ["Si", 0.1667, 0.8333, 0.217], ["Si", 0.0, 0.0, 0.217], ["Si", 0.1667, 0.3333, 0.217], ["Si", 0.3333, 0.6667, 0.217], ["Si", 0.3333, 0.1667, 0.217], ["Si", 0.5, 0.5, 0.217], ["Si", 0.6667, 0.8333, 0.217], ["Si", 0.5, 1.0, 0.217], ["Si", 0.6667, 0.3333, 0.217], ["Si", 0.8333, 0.6667, 0.217], ["Si", 0.8333, 0.1667, 0.217], ["C", 0.1667, 0.6667, 0.2306], ["C", 0.3333, 0.0, 0.2306], ["C", 0.1667, 0.1667, 0.2306], ["C", 0.3333, 0.5, 0.2306], ["C", 0.5, 0.8333, 0.2306], ["C", 0.5, 0.3333, 0.2306], ["C", 0.6667, 0.6667, 0.2306], ["C", 0.8333, 0.0, 0.2306], ["C", 0.6667, 0.1667, 0.2306], ["C", 0.8333, 0.5, 0.2306], ["C", 0.0, 0.8333, 0.2306], ["C", 0.0, 0.3333, 0.2306], ["H", 0.1667, 0.6667, 0.2537], ["H", 0.3333, 0.0, 0.2537], ["H", 0.1667, 0.1667, 0.2537], ["H", 0.3333, 0.5, 0.2537], ["H", 0.5, 0.8333, 0.2537], ["H", 0.5, 0.3333, 0.2537], ["H", 0.6667, 0.6667, 0.2537], ["H", 0.8333, 0.0, 0.2537], ["H", 0.6667, 0.1667, 0.2537], ["H", 0.8333, 0.5, 0.2537], ["H", 0.0, 0.8333, 0.2537], ["H", 0.0, 0.3333, 0.2537], ["O", 0.3192, 0.8846, 0.9145], ["Ge", 0.857, 0.3249, 0.7958], ["O", 0.4134, 0.1234, 0.7745], ["N", 0.19, 0.5382, 0.9085], ["N", 0.4829, 0.7624, 0.8976], ["Ge", 0.831, 0.4936, 0.9503], ["N", 0.7635, 0.0676, 0.8682], ["Al", 0.4636, 0.3218, 0.9453], ["N", 0.0261, 0.5486, 0.7322], ["O", 0.1534, 0.8282, 0.9657], ["Al", 0.2106, 0.725, 0.6536], ["O", 0.8617, 0.4814, 0.9137], ["O", 0.9813, 0.4905, 0.9651], ["N", 0.5076, 0.3027, 0.7268], ["Al", 0.2693, 0.9083, 0.7956], ["Al", 0.198, 0.6451, 0.8107], ["Ge", 0.8005, 0.5507, 0.8866], ["N", 0.9943, 0.989, 0.9634], ["O", 0.9771, 0.2682, 0.7835], ["Al", 0.3453, 0.2339, 0.7934], ["O", 0.3483, 0.3739, 0.92], ["N", 0.4843, 0.0701, 0.8617], ["Ge", 0.6129, 0.3661, 0.6939], ["Ge", 0.5607, 0.8427, 0.8048], ["O", 0.2073, 0.8146, 0.7627], ["N", 0.1828, 0.3409, 0.6295], ["Al", 0.2542, 0.3386, 0.8494], ["Ge", 0.8395, 0.5013, 0.7431], ["Ge", 0.2025, 0.6626, 0.7483], ["O", 0.2621, 0.0544, 0.8158], ["Ge", 0.3557, 0.5948, 0.6969], ["O", 0.1653, 0.3477, 0.964], ["Ge", 0.9885, 0.5293, 0.6929], ["O", 0.9916, 0.519, 0.8025], ["Al", 0.9402, 0.6181, 0.8262], ["O", 0.2384, 0.309, 0.8122], ["O", 0.0081, 0.0263, 0.8671], ["N", 0.6795, 0.3271, 0.6259], ["O", 0.5014, 0.6816, 0.6709], ["O", 0.494, 0.5154, 0.6249], ["O", 0.2628, 0.2865, 0.7609], ["N", 0.7746, 0.3049, 0.8298], ["O", 0.7517, 0.5913, 0.8168], ["O", 0.8401, 0.1789, 0.6249], ["O", 0.3399, 0.7128, 0.6267], ["O", 0.6388, 0.4178, 0.8691], ["Ge", 0.4562, 0.0554, 0.9012], ["Ge", 0.3846, 0.1433, 0.845], ["Al", 0.6569, 0.148, 0.9506], ["O", 0.2752, 0.3691, 0.6801], ["Ge", 0.5336, 0.0197, 0.6937], ["N", 0.0138, 0.2098, 0.9147], ["Ge", 0.1779, 0.3738, 0.9264], ["N", 0.3593, 0.1941, 0.6298], ["Al", 0.1624, 0.3561, 0.7824], ["O", 0.8177, 0.6419, 0.759], ["O", 0.2262, 0.5516, 0.7785], ["O", 0.5228, 0.463, 0.7769], ["O", 0.6409, 0.8167, 0.6262], ["O", 0.338, 0.6828, 0.9603], ["O", 0.4428, 0.5401, 0.7226], ["O", 0.4833, 0.3006, 0.8217], ["Al", 0.5109, 0.8305, 0.649], ["Ge", 0.6787, 0.1249, 0.8426], ["O", 0.5518, 0.4506, 0.6691], ["N", 0.8054, 0.6571, 0.628], ["Ge", 0.5632, 0.1999, 0.7511], ["O", 0.6209, 0.0699, 0.9158], ["N", 0.4401, 0.4952, 0.8589], ["O", 0.5051, 0.0123, 0.9666], ["O", 0.9938, 0.4956, 0.6235], ["Al", 0.0173, 0.8401, 0.9485], ["O", 0.6381, 0.0308, 0.8082], ["Ge", 0.4309, 0.402, 0.7429], ["O", 0.2446, 0.6061, 0.847], ["Ge", 0.8441, 0.3368, 0.6398], ["O", 0.8145, 0.1393, 0.9636], ["N", 0.6651, 0.3256, 0.9618], ["O", 0.3402, 0.1821, 0.9662], ["Ge", 0.9187, 0.8784, 0.8896], ["N", 0.6443, 0.7802, 0.7801], ["O", 0.4759, 0.2268, 0.9129], ["Al", 0.6457, 0.6459, 0.6518], ["O", 0.0063, 0.9694, 0.6281], ["N", 0.9224, 0.3494, 0.6742], ["O", 0.6638, 0.976, 0.6754], ["O", 0.1224, 0.7651, 0.8188], ["O", 0.0223, 0.8336, 0.9115], ["N", 0.8358, 0.6642, 0.9615], ["Ge", 0.6867, 0.6425, 0.7821], ["N", 0.7472, 0.3292, 0.7637], ["Al", 0.4739, 0.3919, 0.8911], ["Ge", 0.8432, 0.9875, 0.6733], ["O", 0.5553, 0.0501, 0.7306], ["O", 0.5622, 0.7823, 0.8402], ["O", 0.651, 0.7949, 0.965], ["O", 0.3441, 0.7134, 0.7237], ["Ge", 0.432, 0.6615, 0.8638], ["O", 0.5247, 0.4962, 0.9651], ["O", 0.6364, 0.5401, 0.9144], ["O", 0.3137, 0.2253, 0.8679], ["Ge", 0.9162, 0.0605, 0.9392], ["N", 0.1853, 0.5562, 0.6772], ["O", 0.0907, 0.3332, 0.862], ["O", 0.3925, 0.8704, 0.6727], ["O", 0.9988, 0.1474, 0.6782], ["N", 0.8217, 0.8124, 0.673], ["N", 0.7965, 0.4873, 0.7042], ["Ge", 0.1003, 0.3496, 0.6647], ["O", 0.5089, 0.011, 0.6252], ["O", 0.3725, 0.8129, 0.8037], ["N", 0.7947, 0.9016, 0.9153], ["O", 0.1524, 0.8176, 0.6269], ["O", 0.8236, 0.7115, 0.8701], ["N", 0.5556, 0.1831, 0.6776], ["Al", 0.0951, 0.5052, 0.8726], ["Ge", 0.3545, 0.3555, 0.6463], ["Al", 0.9568, 0.1565, 0.876], ["O", 0.0469, 0.7065, 0.672], ["Al", 0.6659, 0.6626, 0.9446], ["O", 0.958, 0.5595, 0.8628], ["Ge", 0.5141, 0.1745, 0.6403], ["Al", 0.5909, 0.4746, 0.8373], ["Ge", 0.3298, 0.7211, 0.9225], ["Ge", 0.9556, 0.7948, 0.6483], ["Al", 0.6603, 0.938, 0.8964]]}, "definitions": "The barrier for holes is the channel's valence edge less the insulator's, and that for electrons is the insulator's conduction edge less the channel's. By our own rule, the glass's valence edge passes over one filled level for every 20 anions, which in oxides usually puts it 0.2 to 0.7 eV under the highest, and with nitrogen can put it further. Its conduction edge passes over up to as many empty levels that are spread over fewer than ten atoms.", "run_times": ["r²SCAN and HSE06 on the channel's crystal (8 atoms): 8 s on 16 vCPUs (Intel Xeon).", "melt, quench and vibrations of the glass with PET-MAD, 6 runs (123 atoms): 1,290 to 2,899 s each on 4 vCPUs (AMD EPYC, Intel Xeon).", "r²SCAN relaxation of the glass in the DFT code, 6 runs (123 atoms): 88 to 394 s each on 16 vCPUs (AMD EPYC, Intel Xeon).", "levels of the glass in the DFT code, once with HSE06 and twice with dielectric-dependent PBE0, 6 runs (123 atoms): 463 to 954 s each on 16 vCPUs (AMD EPYC, Intel Xeon).", "melt and quench of the insulator on the channel with PET-MAD, 10 runs (294 atoms): 777 to 1,402 s each on 16 vCPUs (AMD EPYC, Intel Xeon).", "r²SCAN relaxation of the stack in the DFT code, 10 runs (390 atoms): 213 to 458 s each on 16 vCPUs (AMD EPYC, Intel Xeon)."]}